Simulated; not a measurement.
{"material": "amorphous AlPO₄ on monolayer MoS₂", "family": "amorphous insulators on monolayer channels", "design": {"channel": "MoS2", "host": "P", "guest": "Al", "share": 0.5, "nitrogen": 0}, "what": "one cell of amorphous AlPO₄", "formula": "Al19O76P19", "method": "Quenched from the melt with the learned potential PET-MAD, which also gave the vibrations, and relaxed with its cell in r²SCAN (our DFT code). The gap with vibrations is from one snapshot, so its difference from the gap at rest is noisy. A gap is at Γ. It passes over one filled level for every 20 anions, and up to as many empty ones that are spread over fewer than ten atoms. The optical permittivity is from r²SCAN in VASP.", "check_against_measurements": {"summary": "This method failed its check, against 20 barriers for holes by photoemission on MoS₂ and WS₂ of one or more layers. A change of insulator was 1.31 eV off (root mean square), where 0.5 was allowed and predicting no change gives 1.28. The values were 1.0 eV off, and the worst, one each of TiO₂ and ZnO, 2.5 eV. Three changes of channel on silica were 0.95 eV off, against 0.57. Six conduction edges by internal photoemission were from 0.4 eV too low to 1.4 eV too high. These figures are from before hydrogen was tethered to the anions in the melt. The channel's gap, which the barrier for electrons subtracts, is unchecked, as are the density, the permittivity and the bonds.", "properties": {}}, "caveats": ["By our own rule, a cell is partly crystallised if its cations' strongest Bragg peak is over half a perfect crystal's. Glassy ones have 0.15 to 0.4 of it, and some lie between.", "The hybrid's gaps of these glasses can miss those of real films by about 2 eV either way. Silica's is 9.9 eV against a measured 8.9 (Afanas'ev and Stesmans, 2000)."], "quench_ps": 13.8, "partly_crystallised": false, "density_g_cm3": 2.023, "optical_permittivity_zz": 1.984, "gap_ev": {"r2scan": 5.123, "hse06": 6.24, "dielectric_dependent_pbe0": 9.63, "dielectric_dependent_pbe0_with_vibrations": 9.649}, "cations": {"Al": {"anions_around": 4.474, "median_bond_angstrom": 1.794}, "P": {"anions_around": 4.0, "median_bond_angstrom": 1.532}}, "largest_force_left_ev_angstrom": 0.043, "structure_from_learned_potential": {"lattice_angstrom": [[12.366, 0.0, 0.0], [0.0, 12.366, 0.0], [0.0, 0.0, 12.366]], "sites_fractional": [["O", 0.2511, 0.915, 0.9224], ["O", 0.6753, 0.8598, 0.6503], ["O", 0.2656, 0.3059, 0.8146], ["Al", 0.4856, 0.3558, 0.5153], ["O", 0.2215, 0.1281, 0.9037], ["P", 0.3499, 0.8432, 0.9246], ["P", 0.965, 0.1296, 0.8107], ["O", 0.1348, 0.5713, 0.2602], ["O", 0.5072, 0.2462, 0.6095], ["O", 0.8354, 0.3762, 0.4354], ["O", 0.4969, 0.6293, 0.7216], ["O", 0.9727, 0.0928, 0.6861], ["O", 0.0597, 0.3846, 0.225], ["O", 0.8324, 0.7277, 0.6122], ["O", 0.0837, 0.3845, 0.4551], ["P", 0.7385, 0.5864, 0.8278], ["Al", 0.9546, 0.4489, 0.4731], ["P", 0.1871, 0.923, 0.4147], ["O", 0.4353, 0.8915, 0.4366], ["P", 0.3531, 0.3591, 0.3075], ["O", 0.7693, 0.6046, 0.9387], ["Al", 0.0419, 0.1289, 0.4674], ["Al", 0.2262, 0.0819, 0.5869], ["Al", 0.504, 0.6328, 0.5577], ["O", 0.4675, 0.4521, 0.0317], ["O", 0.5044, 0.4844, 0.5801], ["O", 0.3098, 0.5429, 0.7543], ["O", 0.318, 0.3549, 0.5795], ["Al", 0.136, 0.7237, 0.2868], ["O", 0.0419, 0.1887, 0.3465], ["O", 0.0301, 0.767, 0.6188], ["O", 0.3933, 0.3368, 0.1886], ["Al", 0.3422, 0.2027, 0.8842], ["O", 0.5646, 0.9705, 0.198], ["O", 0.42, 0.0831, 0.151], ["O", 0.842, 0.5438, 0.7547], ["P", 0.0532, 0.5044, 0.2006], ["O", 0.1929, 0.7486, 0.1547], ["Al", 0.367, 0.6153, 0.3164], ["O", 0.936, 0.543, 0.2144], ["O", 0.6283, 0.3592, 0.4605], ["Al", 0.3541, 0.7681, 0.4636], ["O", 0.1161, 0.3295, 0.9895], ["O", 0.3701, 0.2701, 0.0054], ["O", 0.7453, 0.4501, 0.6006], ["P", 0.3849, 0.3764, 0.0659], ["P", 0.3127, 0.7481, 0.1325], ["Al", 0.4507, 0.9469, 0.1125], ["Al", 0.3075, 0.4038, 0.7159], ["O", 0.9548, 0.5741, 0.4141], ["O", 0.1312, 0.0144, 0.483], ["O", 0.1621, 0.5049, 0.8987], ["P", 0.9189, 0.8098, 0.5714], ["O", 0.9155, 0.0707, 0.5043], ["Al", 0.1638, 0.9928, 0.8361], ["P", 0.8798, 0.0375, 0.6166], ["O", 0.7098, 0.6941, 0.7641], ["O", 0.3265, 0.7435, 0.0049], ["O", 0.773, 0.0743, 0.6576], ["O", 0.3356, 0.4791, 0.3203], ["O", 0.388, 0.7184, 0.5898], ["O", 0.7579, 0.2519, 0.5754], ["O", 0.6435, 0.6707, 0.5688], ["O", 0.456, 0.657, 0.4173], ["P", 0.1568, 0.4444, 0.0024], ["Al", 0.1073, 0.3072, 0.3318], ["O", 0.4456, 0.1726, 0.7934], ["O", 0.0945, 0.8551, 0.7909], ["O", 0.3655, 0.8524, 0.172], ["O", 0.0257, 0.0437, 0.8735], ["O", 0.3535, 0.0664, 0.5197], ["P", 0.5159, 0.2538, 0.7316], ["O", 0.2639, 0.7048, 0.3621], ["Al", 0.1487, 0.2491, 0.8765], ["O", 0.847, 0.1498, 0.8323], ["P", 0.7036, 0.746, 0.6454], ["O", 0.0778, 0.5118, 0.0743], ["O", 0.1567, 0.4327, 0.6793], ["P", 0.0946, 0.7504, 0.7308], ["O", 0.1429, 0.2, 0.5567], ["O", 0.7939, 0.6584, 0.3139], ["O", 0.4444, 0.9069, 0.9754], ["O", 0.6545, 0.4989, 0.7995], ["O", 0.2118, 0.0323, 0.7113], ["P", 0.8433, 0.4415, 0.6838], ["O", 0.2808, 0.9883, 0.3514], ["O", 0.2393, 0.8559, 0.5021], ["Al", 0.7627, 0.212, 0.7189], ["O", 0.266, 0.4393, 0.0667], ["P", 0.7384, 0.3527, 0.509], ["O", 0.8969, 0.9155, 0.6439], ["O", 0.3737, 0.651, 0.1774], ["O", 0.6317, 0.241, 0.7694], ["O", 0.4372, 0.3192, 0.3857], ["O", 0.0295, 0.2351, 0.8073], ["P", 0.9087, 0.636, 0.3128], ["Al", 0.5358, 0.4978, 0.7243], ["P", 0.3908, 0.0036, 0.4194], ["Al", 0.3625, 0.6797, 0.7243], ["O", 0.2483, 0.2966, 0.3224], ["Al", 0.1617, 0.5532, 0.7608], ["O", 0.5933, 0.1784, 0.2325], ["O", 0.4678, 0.3712, 0.7614], ["O", 0.1209, 0.8684, 0.3316], ["O", 0.4666, 0.0753, 0.3526], ["O", 0.8324, 0.3402, 0.7498], ["O", 0.3763, 0.7891, 0.8197], ["O", 0.9928, 0.7212, 0.2836], ["Al", 0.1729, 0.3452, 0.5647], ["O", 0.9248, 0.8347, 0.4576], ["O", 0.0476, 0.6474, 0.7822], ["P", 0.5216, 0.0858, 0.2279], ["O", 0.9452, 0.4475, 0.6159], ["O", 0.2068, 0.7041, 0.6993]]}, "structure_after_r2scan": {"lattice_angstrom": [[12.348, 0.027, -0.443], [0.027, 12.318, -0.156], [-0.443, -0.156, 12.524]], "sites_fractional": [["O", 0.2697, 0.9206, 0.9249], ["O", 0.6668, 0.8649, 0.6262], ["O", 0.2891, 0.3105, 0.8156], ["Al", 0.4816, 0.3514, 0.5229], ["O", 0.2555, 0.1312, 0.8965], ["P", 0.3567, 0.8344, 0.9344], ["P", 0.9895, 0.1339, 0.801], ["O", 0.1285, 0.5716, 0.2424], ["O", 0.5108, 0.2477, 0.6204], ["O", 0.8225, 0.3839, 0.4363], ["O", 0.4976, 0.6358, 0.7178], ["O", 0.9822, 0.074, 0.6862], ["O", 0.0606, 0.3789, 0.2204], ["O", 0.8199, 0.7269, 0.5884], ["O", 0.0725, 0.3869, 0.4573], ["P", 0.7513, 0.6096, 0.8193], ["Al", 0.9457, 0.4566, 0.4669], ["P", 0.1715, 0.9214, 0.4084], ["O", 0.4205, 0.8857, 0.443], ["P", 0.3339, 0.3479, 0.3187], ["O", 0.7875, 0.6396, 0.928], ["Al", 0.0284, 0.1298, 0.4638], ["Al", 0.2194, 0.0814, 0.5852], ["Al", 0.4903, 0.6305, 0.557], ["O", 0.4738, 0.4486, 0.1241], ["O", 0.5002, 0.4836, 0.5828], ["O", 0.3154, 0.5455, 0.7607], ["O", 0.3163, 0.3544, 0.583], ["Al", 0.1212, 0.7248, 0.2713], ["O", 0.0189, 0.1917, 0.3468], ["O", 0.0162, 0.7591, 0.6316], ["O", 0.3512, 0.306, 0.2004], ["Al", 0.3717, 0.2132, 0.8911], ["O", 0.5616, 0.953, 0.2331], ["O", 0.4299, 0.0722, 0.1583], ["O", 0.8512, 0.563, 0.7512], ["P", 0.0493, 0.4953, 0.1852], ["O", 0.178, 0.753, 0.1455], ["Al", 0.3485, 0.608, 0.3129], ["O", 0.9306, 0.5325, 0.1882], ["O", 0.6206, 0.3558, 0.4687], ["Al", 0.3379, 0.7633, 0.4619], ["O", 0.135, 0.3174, 0.9775], ["O", 0.3957, 0.284, 0.0133], ["O", 0.7448, 0.4577, 0.6026], ["P", 0.3868, 0.3719, 0.0992], ["P", 0.2981, 0.7471, 0.1317], ["Al", 0.4563, 0.9319, 0.13], ["Al", 0.3141, 0.4069, 0.7172], ["O", 0.9473, 0.5671, 0.3873], ["O", 0.1193, 0.0149, 0.4754], ["O", 0.1696, 0.4994, 0.8997], ["P", 0.9142, 0.8046, 0.5646], ["O", 0.9066, 0.073, 0.5049], ["Al", 0.1854, 0.9981, 0.8343], ["P", 0.8778, 0.0374, 0.6141], ["O", 0.7161, 0.7111, 0.749], ["O", 0.3131, 0.7398, 0.0063], ["O", 0.7794, 0.0831, 0.66], ["O", 0.3197, 0.4698, 0.3176], ["O", 0.3729, 0.7134, 0.5881], ["O", 0.7696, 0.2593, 0.5774], ["O", 0.6304, 0.668, 0.5614], ["O", 0.4378, 0.6516, 0.4189], ["P", 0.1644, 0.4355, 0.9982], ["Al", 0.0904, 0.3061, 0.3358], ["O", 0.4778, 0.1858, 0.8098], ["O", 0.1064, 0.8603, 0.7905], ["O", 0.3554, 0.8499, 0.1752], ["O", 0.0538, 0.0578, 0.8743], ["O", 0.3437, 0.0642, 0.5228], ["P", 0.5352, 0.2647, 0.7402], ["O", 0.2481, 0.7028, 0.3542], ["Al", 0.1747, 0.2459, 0.8634], ["O", 0.8765, 0.167, 0.8254], ["P", 0.6972, 0.751, 0.6282], ["O", 0.0735, 0.4911, 0.0619], ["O", 0.1604, 0.4323, 0.6812], ["P", 0.0984, 0.7514, 0.7363], ["O", 0.1352, 0.2003, 0.5554], ["O", 0.7828, 0.6443, 0.2763], ["O", 0.4577, 0.8825, 0.9967], ["O", 0.6683, 0.5177, 0.7972], ["O", 0.2155, 0.0322, 0.7072], ["P", 0.8528, 0.4592, 0.6799], ["O", 0.2655, 0.9847, 0.3523], ["O", 0.2235, 0.8524, 0.4955], ["Al", 0.7827, 0.2268, 0.7189], ["O", 0.2729, 0.441, 0.0698], ["P", 0.7355, 0.3571, 0.5124], ["O", 0.8825, 0.9125, 0.6286], ["O", 0.3543, 0.6472, 0.1785], ["O", 0.6562, 0.2606, 0.7699], ["O", 0.4274, 0.3144, 0.3937], ["O", 0.0586, 0.2332, 0.78], ["P", 0.8988, 0.626, 0.2848], ["Al", 0.5445, 0.5067, 0.7233], ["P", 0.3776, 0.9989, 0.4249], ["Al", 0.361, 0.6806, 0.7234], ["O", 0.2318, 0.2902, 0.3477], ["Al", 0.1676, 0.5529, 0.7665], ["O", 0.5963, 0.1628, 0.2688], ["O", 0.4857, 0.382, 0.7667], ["O", 0.1036, 0.8691, 0.32], ["O", 0.452, 0.069, 0.3632], ["O", 0.8574, 0.3582, 0.7445], ["O", 0.3792, 0.7794, 0.8307], ["O", 0.9784, 0.7154, 0.2636], ["Al", 0.1696, 0.3453, 0.5652], ["O", 0.935, 0.8218, 0.4544], ["O", 0.0608, 0.6519, 0.7952], ["P", 0.522, 0.0724, 0.2519], ["O", 0.9451, 0.475, 0.6078], ["O", 0.2045, 0.7025, 0.6972]]}, "run_times": ["r²SCAN and HSE06 on the channel in our DFT code, 2 runs (3 to 12 atoms): 8 to 30 s each on 16 vCPUs (AMD EPYC, Intel Xeon).", "melt, quench and vibrations of the glass with PET-MAD, 6 runs (114 atoms): 1,860 to 2,666 s each on 4 vCPUs (AMD EPYC, Intel Xeon).", "r²SCAN relaxation of the glass in our DFT code, 6 runs (114 atoms): 264 to 468 s each on 16 vCPUs (AMD EPYC, Intel Xeon).", "levels of the glass in our DFT code, once with HSE06 and twice with dielectric-dependent PBE0, 6 runs (114 atoms): 201 to 422 s each on 16 vCPUs (AMD EPYC).", "melt and quench of the film with PET-MAD, 16 runs (138 atoms): 1,365 to 2,712 s each on 4 vCPUs (AMD EPYC, Intel Xeon).", "relaxation of the sheet on the film with PET-MAD and D3, 16 runs (174 atoms): 286 to 828 s each on 4 vCPUs (AMD EPYC, Intel Xeon).", "r²SCAN+rVV10 relaxation of the stack in our DFT code, 16 runs (174 atoms): 56 to 280 s each on 16 vCPUs (AMD EPYC, Intel Xeon)."]}